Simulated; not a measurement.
{"formula": "BaSn5", "space_group": "P6/mmm", "property": "relaxed structure and ground state", "method": {"name": "optB88-vdW", "program": "VASP 6.6.1", "in_general": "The crystal is relaxed with density functional theory in VASP, a plane-wave PAW code, using optB88-vdW, a nonlocal van der Waals functional, with spin. DFT starts from a learned potential's guess (PET-MAD or PET-OMat) where that lies near the starting structure, and from the starting structure too where the guess goes far. A few collinear magnetic orders are tried wherever a moment survives, and the relaxation keeps the starting symmetry unless such an order lowers it. All this is at 0 K, for perfectly ordered crystals, without zero-point energy, spin–orbit coupling or a Hubbard U. VASP gives the energies, forces and stresses, and our own optimiser moves the atoms and the cell, with the stress corrected for the finite cutoff."}, "values": {"volume_Å3_per_atom": 30.75, "density_g_per_cm3": 6.58, "formation_energy_eV_per_atom": -0.335, "band_gap_eV": 0.0, "magnetic_order": "none"}, "structure": {"cell": {"a": 5.463, "c": 7.138}, "sites": [["Ba", "1a", 0, 0, 0], ["Sn", "1b", 0, 0, 0.5], ["Sn", "4h", "1/3", "2/3", 0.2887]], "relaxed_in": "optB88-vdW", "starting_structure": "a calculated one from the Materials Project", "before_relaxation": {"space_group": "P6/mmm", "cell": {"a": 5.387, "c": 7.313}, "sites": [["Ba", "1a", 0, 0, 0], ["Sn", "1b", 0, 0, 0.5], ["Sn", "4h", "1/3", "2/3", 0.296]]}}, "notes_on_the_results": {"notes": ["Relaxed BaSn₅: space group P6/mmm, 6 atoms in the primitive cell, 30.75 Å³ per atom, 6.58 g/cm³", "Neighbours: Ba has 14 Sn (2 at 3.57 and 12 at 3.77 Å). Sn1 has 12 Sn at 3.50 Å and 2 Ba at 3.57 Å. Sn2 has 7 Sn (1 at 3.02, 3 at 3.15 and 3 at 3.50 Å) and 3 Ba at 3.77 Å.", "Formation energy: −0.335 eV per atom, from bcc Ba (space group Im-3m) and grey Sn (space group Fd-3m).", "Magnetism: no moments survive from a start with parallel spins.", "Band gap (optB88-vdW): none, so it is a metal. The density of states at the Fermi level, averaged over about 0.1 eV, is 0.59 per eV per atom."]}, "run_times": {"this_calculation": ["VASP, optB88-vdW single point, 2 runs (6 atoms): 31 s (48 k-points, spin-polarised, light settings) and 56 s (384 k-points) on 16 vCPUs (AMD EPYC).", "The learned potential PET-OMat, finite-difference Hessian to precondition DFT's relaxation, 2 runs (6 atoms): 10 to 13 s each on 4 vCPUs (AMD EPYC).", "VASP, optB88-vdW relaxation, 2 runs (6 atoms, 4 steps): 1.9 min (144 k-points) and 2.9 min (384 k-points) on 16 vCPUs (AMD EPYC).", "VASP, optB88-vdW single point with band energies (6 atoms, 294 k-points, bands at 78 k-points): 84 s on 16 vCPUs (AMD EPYC).", "Together these used 2.1 vCPU-hours."]}}